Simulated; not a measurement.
{"step": "Hf(NH3)Br4* → Hf(NH2)Br4* + H*", "face": "HfN(100)", "about": "Part of a network of reactions for the thermal atomic layer deposition of HfN on itself. The slab was cut from the crystal at rev-vdW-DF2's lattice (a = 4.529 Å), and is 6.9 Å thick, with its lowest 50% of atoms held and Hf and N outermost. In rev-vdW-DF2 it had the lowest surface energy of 6 endings with the film's own formula, of 6 low-index faces that aren't polar, each in its smallest cell. In rev-vdW-DF2's tests of this slab with Cl, CO and an adatom, a finer k-mesh than the energies' moved an energy of adsorption by up to 0.02 eV (1.1%), a wider cell (where the site was the same) by 0.01 eV (0.6%), and more held layers by 0.07 eV (3.0%), where the percentages are of those energies' mean size. Its low work function can bring the program's warning of density in the vacuum, but 7.5 Å more vacuum moved the energies of NH₃, NH₂ and Br by at most 0.001 eV (0.1% of their binding). Vibrations are taken on a rigid slab, so by the reduced mass the stretch of a bond to one of its N, other than H's, can be a quarter or more too low.", "method": "Plane-wave PAW DFT in our DFT code. rev-vdW-DF2 made the structures and vibrations, from starts that learned potentials proposed, and r²SCAN+rVV10, optB88-vdW and RPBE are single points on those structures. optB88-vdW is close kin to rev-vdW-DF2, so their agreement shows little, and RPBE has no dispersion, so it binds large fragments too weakly. A star marks what is adsorbed. Each fragment is alone in its cell on a clean face, where a film that grows is crowded and rough. Energies are electronic, with no zero-point energy unless they say so. The slab is Hf40N40, with its lowest 40 atoms held, in a cell of 1.03 nm² by 25 Å, with a dipole correction. Its k-mesh is 2×2 shifted for structures and 3×3 for energies, which are extrapolated from a Gaussian smearing of 0.2 eV. Each energy had a search for lower electronic states. rev-vdW-DF2's also tested for a magnet, and the other methods have spin only where it found one. Wavenumbers are with the slab held still, so by the reduced mass the stretch of a bond to one of its atoms is too low, by up to about half where that atom is much the lighter. Reactants and products are each at their lowest found, and apart, from runs that aren't among those timed here. Atoms count as bonded within 1.22 times the sum of their covalent radii plus 0.1 Å, and hollows of different stacking aren't told apart.", "search": "The learned potential PET-MAD began 18 scans and 40 guesses with the bonds half made, and refined the lowest, which it also tried at 24 other places. Another learned potential climbed from 32 copies of the lowest tops. DFT tried 3 of the lowest paths, and a lower one may exist. Moves between sites and conformers are taken to be faster than the step. One calculator jumped between all these structures, which is the likely cause of any warning on its trajectory's energy.", "known_errors": ["Against 15 barriers of small molecules on Ru, Rh, Ir and NiAl, derived from measurements (three are those of functionals that match molecular beams, one of them RPBE), the mean absolute error was 0.41 eV (46% of the mean size) in rev-vdW-DF2, 0.50 (55%) in r²SCAN+rVV10, 0.35 (39%) in optB88-vdW and 0.16 (18%) in RPBE. On average rev-vdW-DF2 put the 7 from the gas 0.56 eV (77%) too low, the 5 splittings on the surface 0.29 eV (31%) too low and the 3 recombinations 0.28 eV (22%) too high. In rev-vdW-DF2, 29 differences between them of over 0.2 eV (0.87 on average) were 58% off, and 86% had the right sign. So rev-vdW-DF2 missed our pass mark (0.2 eV and 25%, with differences under 50% off and 85% right in sign). RPBE met it. Trends between faces are barely tested. No measured case had a halogen, a precursor or a large ligand, or was on Mo or a silicide.", "In all 26 whole reactions that were checked against tabulated enthalpies (of metal halides, carbonyls and RuO₄), all four methods put the way from the gaseous precursor to the film too far uphill, by a mean 1.6 to 1.9 eV a molecule (47% to 57% of the mean size). Their spread doesn't show this error, and how it's shared among the steps is unknown.", "A random 162 steps were searched again on PET-MAD alone, about three times as hard and from another seed. In rev-vdW-DF2 its top was over 0.1 eV lower (about 14% of a typical barrier) in 24, and that much higher in 11. Only 10 of the lower ones were converged saddles that lead to the products, and those were at most 0.5 eV lower.", "As a test of the program alone, VASP made r²SCAN+rVV10 single points on the same structures for 1099 steps of smaller fragments without spin. Its barriers differed from our DFT code's by a mean 0.004 eV (0.6% of their mean size), and by at most 0.03."], "outcome": "The top is a saddle that was converged on DFT's forces, with a negative curvature along its mode. DFT relaxations from its two sides gave the structures before and after it. Those could stop at 0.05 eV/Å, so either may be a shelf and no true minimum.", "top_above_the_reactants_eV": {"rev-vdW-DF2": 1.68, "r²SCAN+rVV10": 1.76, "optB88-vdW": 1.74, "RPBE": 1.73, "range": "0.08 eV, 5% of their mean size (0.08 eV without RPBE)"}, "reaction_energy_eV": {"rev-vdW-DF2": -0.48, "r²SCAN+rVV10": -0.75, "optB88-vdW": -0.64, "RPBE": -0.65, "range": "0.27 eV, 43% of their mean size (0.27 eV without RPBE)", "signs": "agree"}, "rates": {"about": "By transition-state theory, at kT/h over the highest in free energy of the top and the two sides, with no tunnelling, diffusion or count of equivalent paths. Where two fragments meet, a constant is per site, and is to be multiplied by both coverages. The adsorbate's atoms vibrate harmonically on a rigid slab, with imaginary modes and those under 50 cm⁻¹ raised to that, which understates the entropy of what is loosely bound.", "°C": [200, 300, 400], "forward": {"rev-vdW-DF2_zero_point_change_to_the_top_eV": -0.16, "rev-vdW-DF2_prefactor_over_the_top_at_300_°C_per_s": "1.2e+12", "log10_rate_constant_per_s": {"rev-vdW-DF2": [-4.2, -1.3, 0.7], "r²SCAN+rVV10": [-5.0, -2.0, 0.1], "optB88-vdW": [-4.8, -1.9, 0.2], "RPBE": [-4.7, -1.7, 0.3], "range": [0.8, 0.7, 0.6], "range_without_RPBE": [0.8, 0.7, 0.6]}}, "backward": {"rev-vdW-DF2_zero_point_change_to_the_top_eV": 0.02, "rev-vdW-DF2_prefactor_over_the_top_at_300_°C_per_s": "5.6e+12", "log10_rate_constant_per_s": {"rev-vdW-DF2": [-10.6, -6.5, -3.6], "r²SCAN+rVV10": [-14.3, -9.6, -6.2], "optB88-vdW": [-12.9, -8.4, -5.3], "RPBE": [-12.8, -8.4, -5.2], "range": [3.7, 3.1, 2.6], "range_without_RPBE": [3.7, 3.1, 2.6]}}}, "in_rev-vdW-DF2": {"apart": {"Hf(NH3)Br4*": "Hf to 4 Hf and 1 N; Br to 1 Hf (×4)", "Hf(NH2)Br4*": "Hf to 4 Hf and 1 N; Br to 1 Hf (×3); N to 1 Hf", "H*": "H to 1 Hf"}, "along_the_path": {"before": {"eV_against_the_top_on_the_structures_mesh": -0.58, "parting_N6–H8_Å": 1.04, "bonded": "Hf to 4 Hf and 1 N; Br to 1 Hf (×3); N to 1 Hf"}, "top": {"eV_against_the_top_on_the_structures_mesh": 0.0, "parting_N6–H8_Å": 1.38, "bonded": "Hf to 4 Hf and 1 N; Br to 1 Hf (×3); N to 1 Hf; H to 1 Hf"}, "after": {"eV_against_the_top_on_the_structures_mesh": -0.7, "parting_N6–H8_Å": 2.43, "bonded": "Hf to 4 Hf and 1 N; Br to 1 Hf (×3); N to 1 Hf; H to 1 N"}}, "at_the_top": {"bonds_to_the_slab_Å": {"Hf1–N(s)": [2.26], "Hf1–Hf(s)": [3.13, 3.31, 3.31, 3.43], "Br2–Hf(s)": [2.71], "Br3–Hf(s)": [2.73], "Br4–Hf(s)": [2.71], "N6–Hf(s)": [2.31], "H8–Hf(s)": [2.11]}, "own_bonds_Å": {"Hf1–Br2": 2.68, "Hf1–Br3": 2.69, "Hf1–Br4": 2.68, "Hf1–Br5": 2.61, "Hf1–N6": 2.48, "N6–H7": 1.03, "N6–H9": 1.03}, "bader_charge_e": -0.77, "bader_charges_e": {"Hf1": 1.92, "Br2": -0.64, "Br3": -0.64, "Br4": -0.64, "Br5": -0.64, "N6": -1.28, "H7": 0.38, "H8": 0.4, "H9": 0.38}, "work_function_eV": {"clean": 2.87, "with_it": 4.48}, "d_band_centre_of_the_bonded_atoms_when_clean_eV": 1.44, "largest_move_of_a_slab_atom_Å": 0.14, "wavenumbers_cm-1": "1464i 42 46 47 52 77 85 85 108 127 128 142 147 163 172 178 201 322 446 497 665 795 1262 1454 1522 3329 3396", "structure_Å": "Hf1 0.00 0.00 2.34; Br2 -1.15 -2.40 2.64; Br3 2.38 -1.19 2.73; Br4 1.22 2.36 2.64; Br5 -0.53 0.26 4.88; N6 -2.21 1.11 2.16; H7 -2.73 0.45 2.76; H8 -3.18 1.59 1.30; H9 -1.99 1.91 2.76; Hf(s) -1.77 0.88 -0.10; Hf(s) 1.24 1.95 -0.03; Hf(s) 2.24 -1.12 0.00; Hf(s) -0.82 -2.16 -0.03; N(s) 0.22 -0.11 0.09"}}, "run_times": ["a search for a fragment's poses with the learned potential PET-MAD (89 atoms): 428 s on 16 vCPUs (AMD EPYC).", "a search for a step's saddles with the learned potential PET-MAD (89 atoms): 1,580 s on 16 vCPUs (AMD EPYC).", "rev-vdW-DF2 search for a saddle and its ends in our DFT code, with the learned potential PET-MAD choosing the steps (89 atoms): 1,006 s on 16 vCPUs (AMD EPYC).", "rev-vdW-DF2 relaxation of a slab in our DFT code (80 atoms): 41 s on 16 vCPUs (AMD EPYC).", "rev-vdW-DF2 single point on a slab in our DFT code, with a search for lower electronic states, 3 runs (80 to 89 atoms): 50 to 1,218 s each on 16 vCPUs (AMD EPYC, Intel Xeon).", "r²SCAN+rVV10 single point on a slab in our DFT code, with a search for lower electronic states, 2 runs (80 to 89 atoms): 185 to 271 s each on 16 vCPUs (AMD EPYC).", "optB88-vdW single point on a slab in our DFT code, with a search for lower electronic states, 2 runs (80 to 89 atoms): 68 to 99 s each on 16 vCPUs (AMD EPYC).", "RPBE single point on a slab in our DFT code, with a search for lower electronic states, 2 runs (80 to 89 atoms): 60 to 148 s each on 16 vCPUs (AMD EPYC, Intel Xeon).", "searches for saddles and their ends with a learned potential, and not DFT (89 atoms): 22 s on one shared H100.", "rev-vdW-DF2 force constants of an adsorbate by finite differences in our DFT code, 2 runs (89 atoms): 574 to 757 s each on 16 vCPUs (AMD EPYC, Intel Xeon)."]}